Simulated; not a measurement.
{"formula": "MgCr3(SO4)6", "space_group": "P1", "property": "orbital make-up of the electronic states", "method": {"name": "r²SCAN+U (U = 1 eV on Cr), with Löwdin's projections of the states", "program": "our DFT code", "known_error": "In our tests on eleven compounds of Cr to Ni, VASP's U, which acts on other orbitals than our DFT code's, gave the d states 1 to 9 points more of the valence edge, in one made the lowest empty state another band's, and moved the d states' centre up by up to 0.4 eV and the anion's p down by up to 0.6 in the five where those were compared, while another choice of orbitals often changes a share by 10 to 60% of itself."}, "notes": ["Our DFT code projects the states on free atoms' orbitals, made orthogonal by Löwdin's method, and our own script averages over energy, so counts and shares are approximate.", "A shell's centre is the mean energy of the middle 80% of its filled states, over all its element's atoms, and its marks are the means around their 10% and 90% points. Its count includes its share of the bonds, so a formally empty shell has one too.", "What a shell has below the lowest energy that is counted, as in the 2s bands of N, O and F, is left out, so its count can be short.", "Energies are from the valence-band top, and states are counted down to −12 eV. A shell may have gaps between its marks, so its centre is a mean and needn't be a level. Weight in a distant band can pull a mark far out, and the centre too.", "The U lowers the filled states of the shell that it acts on and raises the empty ones, so these figures depend on its size.", "The shares of the highest filled and the lowest empty state are means over any states that are degenerate with them. Those within 0.3 eV can differ, since a flatter band nearby can outweigh that state.", "The rest of the states lies in shells that aren't named, such as most elements' outer s, or in no orbital, as between the atoms. Most metals' empty p shells aren't projected on, so their neighbours' counts and shares take in part of that weight.", "The remaining notes are on the crystal's structure and ground state.", "In our tests on oxides, the gap in r²SCAN with a U missed measured ones by 0.5 eV on average, and was about as often too wide as too narrow.", "r²SCAN+U can choose the wrong magnetic order, or give one to a crystal that really has none."], "caution": "The crystal's structure or ground state is in some doubt; see the notes after the results.", "values": {"filled_shells": {"Cr 3d": {"electrons_per_atom": 4.0, "centre_eV": -2.78, "lower_mark_eV": -7.2, "upper_mark_eV": -0.4}, "S 3p": {"electrons_per_atom": 1.2, "centre_eV": -6.76, "lower_mark_eV": -8.0, "upper_mark_eV": -3.2}, "O 2p": {"electrons_per_atom": 4.9, "centre_eV": -3.57, "lower_mark_eV": -7.9, "upper_mark_eV": -0.9}}, "shares_within_0.3_eV_of_the_valence_band_top_percent": {"O 2p": 71, "Cr 3d": 27, "the rest": 2}, "shares_within_0.3_eV_of_the_conduction_band_bottom_percent": {"O 2p": 61, "Cr 3d": 36, "the rest": 3}, "shares_of_the_highest_filled_state_percent": {"O 2p": 72, "Cr 3d": 26, "the rest": 2}, "shares_of_the_lowest_empty_state_percent": {"O 2p": 60, "Cr 3d": 37, "the rest": 3}, "other_spins_edge_below_the_valence_band_top_eV": 0.53, "other_spins_edge_above_the_conduction_band_bottom_eV": 2.81, "top_and_bottom_have_opposite_spins": false}, "structure": {"cell": {"a": 8.202, "b": 8.115, "c": 8.774, "alpha": 62.92, "beta": 63.82, "gamma": 60.91}, "sites": [["Mg", "1a", -0.0065, 0.0139, 0.0083], ["Cr", "1a", 0.1741, 0.5161, 0.2997], ["Cr", "1a", 0.4709, 0.7994, 0.4243], ["Cr", "1a", 0.6811, 0.0129, 0.8088], ["S", "1a", 0.0762, 0.111, 0.6021], ["S", "1a", 0.3019, 0.8934, 0.1155], ["S", "1a", 0.3674, 0.409, 0.6139], ["S", "1a", 0.5474, 0.1992, 0.1173], ["S", "1a", 0.7847, 0.7023, 0.5996], ["S", "1a", 0.861, 0.6444, 0.1051], ["O", "1a", 0.0559, 0.5446, 0.1347], ["O", "1a", 0.116, 0.2732, 0.4422], ["O", "1a", 0.0998, 0.1172, 0.755], ["O", "1a", 0.1555, 0.0911, 0.0814], ["O", "1a", 0.1931, 0.462, 0.7506], ["O", "1a", 0.2109, 0.9171, 0.5709], ["O", "1a", 0.2162, 0.7675, 0.1082], ["O", "1a", 0.3257, 0.8026, 0.2957], ["O", "1a", 0.3383, 0.4363, 0.4476], ["O", "1a", 0.4225, 0.396, 0.1363], ["O", "1a", 0.486, 0.5361, 0.5586], ["O", "1a", 0.4478, 0.059, 0.2552], ["O", "1a", 0.4909, 0.8776, 0.9802], ["O", "1a", 0.5008, 0.2004, 0.6633], ["O", "1a", 0.5677, 0.2065, 0.9383], ["O", "1a", 0.5918, 0.8206, 0.5518], ["O", "1a", 0.7224, 0.6904, 0.273], ["O", "1a", 0.7356, 0.14, 0.1413], ["O", "1a", 0.8001, 0.826, 0.6705], ["O", "1a", 0.7861, 0.5102, 0.7194], ["O", "1a", 0.8175, 0.5364, 0.0485], ["O", "1a", 0.8645, 0.8474, 0.9647], ["O", "1a", 0.8755, 0.1328, 0.6337], ["O", "1a", 0.945, 0.6967, 0.4282]], "relaxed_in": "r²SCAN+U (U = 1 eV on Cr)", "starting_structure": "a calculated one from the Materials Project"}, "ground_state": {"method": "r²SCAN+U", "program": "our DFT code", "energy_above_hull_meV_per_atom": 75, "magnetic_order": "ferromagnetic"}, "notes_on_the_results": {"notes": ["The remaining notes are on the crystal's structure and ground state.", "Another structure of this formula, one from the Materials Project in space group R3, lies 62 meV per atom below the crystal.", "The electrons with a U may settle in several states, and this is the lowest that a search found in this cell."]}, "run_times": {"this_property": ["Our DFT code, r²SCAN+U single point with density of states (34 atoms, 100 k-points, 576-point k-mesh for the density of states, spin-polarised): 15 min on 16 vCPUs (Intel Xeon)."]}}